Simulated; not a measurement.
{"formula": "Ba3MnMo2O9", "space_group": "C2", "property": "band gap", "method": {"name": "HSE06, without phonons or spin–orbit coupling", "program": "dft", "known_error": "In our tests on 44 magnetic insulators of 3d metals, HSE06 missed the measured gap, mostly an edge of absorption, by 0.7 eV on average, and was usually too wide."}, "notes": ["Those differ slightly, which adds to the error of any difference between the runs, and can by itself fail a check.", "The least direct gap is taken within one spin.", "HSE06's band edges were sought on its k-mesh, at points where the ground state's bands lie at or near their edges, and where its own levels pointed to a narrower gap. So a place that symmetry doesn't fix is usually taken from those bands, and is only rough.", "An atomic sphere holds only a third to three quarters of a 4d or 5d ion's spin.", "Coordinates of k are in the reciprocal axes of the conventional cell.", "The remaining notes are on the crystal's structure and ground state.", "The gap in r²SCAN+U may be too narrow, but a U on Mo or W can also open a gap in a crystal that is really a metal.", "r²SCAN+U can choose the wrong magnetic order, or give one to a crystal that really has none.", "With a U, an order of the d orbitals can distort a crystal far more than it really does."], "caution": "Some of these results are doubtful; see the notes after them.", "values": {"band_gap_eV": 0.88, "gap_type": "indirect, but nearly direct", "valence_top_at": "zone-boundary point k = (1, 0, −0.5)", "conduction_bottom_at": "near k = (0.52, 0, −0.24)", "least_direct_gap_eV": 0.9, "least_direct_gap_at": "zone-boundary point k = (1, 0, −0.5)", "sizes_of_the_largest_moments_within_atomic_spheres_μB": {"Mn": 4.18, "Mo": 0.44}}, "structure": {"cell": {"a": 10.108, "b": 5.763, "c": 7.114, "beta": 90.73}, "sites": [["Ba", "2a", 0, 0, 0], ["Ba", "4c", 0.1666, 0.495, 0.3365], ["Mn", "2b", 0, 0.9997, 0.5], ["Mo", "4c", 0.1658, 0.4944, 0.8281], ["O", "2a", 0, 0.4992, 0], ["O", "4c", 0.0872, 0.2558, 0.6772], ["O", "4c", 0.0896, 0.7346, 0.6865], ["O", "4c", 0.1745, 0.9911, 0.3248], ["O", "4c", 0.2466, 0.2756, 0.0021]], "relaxed_in": "r²SCAN+U (U = 1.7 eV on Mn and 2.7 eV on Mo)", "starting_structure": "a calculated one from the Open Quantum Materials Database"}, "ground_state": {"method": "r²SCAN+U", "program": "dft", "energy_above_hull_meV_per_atom": 11, "band_gap_eV": 0.58, "magnetic_order": "ferrimagnetic", "kind_of_order_is_decided_in_this_method": false}, "notes_on_the_results": {"notes": ["Both edges belong to the minority spin.", "HSE06 can hold up moments and open a false gap in a compound of a 4d or 5d metal that is really a metal, as many ruthenates and molybdates are.", "The remaining notes are on the crystal's structure and ground state.", "The crystal's relaxation began in space group P-3m1 with 15 atoms in the primitive cell, and didn't keep that symmetry.", "The magnetic order is undecided, since the lowest states are too close to rank with confidence.", "The gap depends on the order: in r²SCAN+U and on the same k-points, another state, with opposed spins and no net moment, has a gap that is 0.43 eV wider."]}, "run_times": {"this_property": ["HSE06 single point with band energies (15 atoms, 36 k-points, bands at 5 k-points, spin-polarised): 76 s on 16 vCPUs (AMD EPYC).", "PBEsol+U single point, 2 runs (15 atoms, 18 k-points, spin-polarised): 10 to 16 s each on 4 vCPUs (AMD EPYC).", "PBEsol+U search for the lowest filling of the orbitals (15 atoms, 18 k-points, spin-polarised, light settings): 41 s on 4 vCPUs (AMD EPYC).", "HSE06 single point with band energies (15 atoms, 36 k-points, bands at 5 k-points, spin-polarised): 3.4 min on 16 vCPUs (AMD EPYC).", "Together these used 79 vCPU-minutes."]}}